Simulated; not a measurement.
{"formula": "Rb2KCeBr6", "space_group": "P2_1/c", "property": "refractive index and optical absorption", "method": {"name": "r²SCAN+U by independent particles, moved to HSE06's gap, without excitons, local fields, phonons or spin–orbit coupling", "program": "dft", "known_error": "We have no test on magnets, and in our tests on 54 other crystals with direct gaps over 1.2 eV, it missed the refractive index measured below the gap by 3% on average."}, "notes": ["Spin–orbit coupling, which is left out, splits a partly filled f shell, and may change the gap and this spectrum markedly.", "The onsets share the error of HSE06's gap. We have no test on such magnets, and in our tests on 44 magnetic insulators of 3d metals HSE06 missed the measured gap by 0.7 eV on average.", "Coordinates of k are in the reciprocal axes of the conventional cell.", "The remaining notes are on the crystal's structure and ground state.", "In our tests on UO₂, CeO₂ and CeF₃, the gap in r²SCAN+U was about 1 to 3 eV too narrow (against the measured gaps in Chen and Kaltsoyannis, J. Phys. Chem. C 126, 11426, 2022; Lukens et al., Chemical Science, 2023; and Itoh et al., Journal of Luminescence, 2009).", "r²SCAN+U can choose the wrong magnetic order, or give one to a crystal that really has none."], "caution": "Some of these results are doubtful; see the notes after them.", "values": {"refractive_index_at_long_wavelengths": 1.58, "electronic_permittivity": 2.51, "refractive_index_at_589_nm": 1.6, "birefringence_at_long_wavelengths": 0.004, "birefringence_at_589_nm": 0.005, "abbe_number": 52, "onset_of_direct_absorption_at_1_per_μm_eV": 6.29, "onset_above_band_gap_eV": 1.44, "onset_of_direct_absorption_at_10_per_μm_eV": 6.45, "direct_absorption_at_589_nm_per_μm": 0, "efficiency_of_an_ideal_solar_cell_0.5_μm_thick_by_direct_absorption_percent": 0.0}, "structure": {"cell": {"a": 7.984, "b": 8.6, "c": 13.887, "beta": 123.78}, "sites": [["Rb", "4e", 0.2157, 0.0808, 0.7468], ["K", "2a", 0, 0, 0], ["Ce", "2d", 0.5, 0, 0.5], ["Br", "4e", 0.1482, 0.1811, 0.4456], ["Br", "4e", 0.2614, 0.7137, 0.4346], ["Br", "4e", 0.3833, 0.0437, 0.2622]], "relaxed_in": "r²SCAN+U (U = 1 eV on Ce)", "starting_structure": "a calculated one from the Alexandria database"}, "ground_state": {"method": "r²SCAN+U", "program": "dft", "energy_above_hull_meV_per_atom": 16, "magnetic_order": "ferromagnetic", "kind_of_order_is_decided_in_this_method": false}, "notes_on_the_results": {"notes": ["Every transition is moved up by 2.70 eV, which makes the least direct gap 4.85 eV, as in HSE06. That is also its band gap.", "The transition across r²SCAN+U's least direct gap, at the zone-boundary point k = (0, 0.5, 0.5), is forbidden or nearly so: its Kane energy 2|p|²/m is under 0.01 eV. No transition at that point up to 3.0 eV higher has a mean Kane energy of 1 eV.", "Direct absorption that is under 1 per μm, but can still matter in a thick piece, begins at the least direct gap of 4.85 eV.", "The polarisations' onsets lie close together: their spread, from where one reaches 1 per μm to where all do, is 0.06 eV.", "Up to 12 eV, the mean ε₂, smoothed by 0.1 eV, has peaks of 0.37 at 6.5 eV, 0.65 at 7.4 eV, 4.1 at 8.4 eV and 4.8 at 10.6 eV.", "The shift exceeds the gap that it corrects, so the strength of the absorption near the edge is uncertain. Where that absorption is strong, the index is uncertain too, even at long wavelengths. In a magnet one shift for all transitions is crude, and those within an ion's own shell, which colour many such crystals, are missing. r²SCAN+U misplaces the f levels of Ce, so the transitions from or to them are unreliable.", "The remaining notes are on the crystal's structure and ground state.", "The magnetic order is undecided, since the lowest states are too close to rank with confidence. The spins lie 8.0 Å or more apart and hardly couple, so they would be paramagnetic at all but the lowest temperatures."]}, "run_times": {"this_property": ["HSE06 single point with band energies (20 atoms, 12 k-points, bands at 7 k-points, spin-polarised): 7.9 min on 32 vCPUs (Intel Xeon).", "r²SCAN+U single point with independent-particle optics, 2 runs (20 atoms, 60 k-points, spin-polarised): 4.0 min (1 k-point for the optics, 67 empty bands) and 37 min (156 empty bands, k·p interpolation between the k-points) on 16 vCPUs (Intel Xeon).", "Together these used 15 vCPU-hours."]}}